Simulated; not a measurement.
{"formula": "La2PdGa10", "space_group": "I4/mmm", "property": "surface energy and work function", "of": {"face": "(1 0 1)", "terminations": ["half a plane of La, with Ga at 0.41 Å beneath it as cut", "half a plane of La, with Ga at 0.46 Å beneath it as cut"]}, "method": {"name": "r²SCAN on a slab", "program": "dft", "known_error": "In our r²SCAN tests, work functions were 0.2 eV too low on average and up to 0.7 (37 faces of 16 crystals), and five elements' mean surface energies within 21% of measurement; compounds' are untested."}, "notes": ["The surface stress is rough: in our test on one face of a metal, it went from 0.8 to 1.9 N/m with the mesh and the thickness.", "The cut leaves half of one plane on each side, and a face that ends in a whole plane can have very different values.", "The cut breaks 24.0 La–Ga (3.30 to 3.52 Å), 17.1 Ga–Ga (2.60 to 3.12 Å) and 3.4 Pd–Ga (2.58 Å) bonds per nm², for the two new faces together.", "The slab's two sides differ, so its energy and stress are their means, and any pair of numbers is in the order of the terminations.", "The slab is bare and stoichiometric. A learned potential (PET-OMat) chose its cut and starting positions, from which r²SCAN relaxed it, with its middle held. A reconstruction may have been missed, and no other thickness was tried."], "values": {"mean_surface_energy_J_per_m2": 0.93, "work_function_eV": [3.57, 3.99], "mean_tensile_surface_stress_averaged_over_directions_N_per_m": 1.5, "outer_atoms_move_out_from_slab_middle_A": [{"La": -0.27}, {"La": -0.35}]}, "structure": {"cell": {"a": 4.416, "c": 26.056}, "sites": [["La", "4e", 0, 0, 0.1448], ["Pd", "2a", 0, 0, 0], ["Ga", "4d", 0, 0.5, 0.25], ["Ga", "4e", 0, 0, 0.3025], ["Ga", "4e", 0, 0, 0.3961], ["Ga", "8g", 0, 0.5, 0.0509]], "relaxed_in": "r²SCAN", "starting_structure": "a calculated one, made by putting other elements into a structure from the Materials Project or the Crystallography Open Database and relaxing it with the learned potential PET-OMat", "slab": {"atoms": 78, "thickness_A": 13.1, "surface_cell": {"a": 4.42, "b": 26.43, "gamma": 90.0}}}, "ground_state": {"method": "r²SCAN", "program": "dft", "energy_above_hull_meV_per_atom": 0, "magnetic_order": "none"}, "notes_on_the_results": {"notes": ["Another cut of this face gives 0.92 J/m², as the mean of its two sides.", "Another cut of this face gives 0.93 J/m²."]}, "run_times": {"this_property": ["The learned potential PET-OMat, first guess at the structure, which DFT may not use (13 atoms): 10 s on 4 vCPUs (AMD EPYC).", "The learned potential PET-OMat, screening and relaxations of candidate slabs, 4 runs: from 59 s (at most 112 atoms, 1 face) to 7.3 min (at most 112 atoms, 13 faces) on 16 vCPUs, summing to 11 min.", "r²SCAN relaxation in a fixed cell, 6 runs (cell with vacuum): from 55 s (13 atoms, 81 k-points, 6 steps) to 6.9 min (78 atoms, 18 k-points, 6 steps) on 16 vCPUs (Intel Xeon), summing to 18 min.", "r²SCAN single point, 11 runs: from 22 s (13 atoms, 169 k-points, cell with vacuum) to 3.5 min (39 atoms, 65 k-points, cell with vacuum) on 16 vCPUs, summing to 22 min.", "Together these used 14 vCPU-hours.", "These runs were for 6 cuts of its faces together."]}}